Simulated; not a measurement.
{"formula": "BaNiPaS3", "space_group": "Cmcm", "property": "magnetic ground state among collinear orders", "method": {"name": "r²SCAN", "program": "dft", "known_error": "On compounds of Ce, Yb and the actinides in our tests, it told rightly whether a magnet has a net moment or is an antiferromagnet in 29 of 41, and gave moments to 30 of 43 that have no magnetic order. Its competing phases and elements may have used any of our builds. Put on one zero, their energies agreed within 0.13 meV per atom in nine of ten, but about one magnetic run in fifty ended in another state."}, "notes": ["The moments are spins alone, and a site's is that within a sphere whose radius is about 0.4 of its atom's shortest bond.", "The values with spin–orbit coupling rest on a further run, with no atom moved and the spins started along c. All the others leave it out.", "Few compounds of Pa have been made, so a missing competing phase is likelier than usual.", "A partly filled 5f shell has several states in r²SCAN, and a calculation can end in one that is up to 0.1 eV per atom above the lowest, with another gap and another ranking of the magnetic orders.", "The moments on protactinium are the spins alone, without the orbital moment, which opposes the spin and is usually as large or larger. The real moments on protactinium, and their order, may be quite different, or they may vanish.", "r²SCAN puts the filled 5f levels of protactinium too high and the empty ones too low, so the real gap may be much wider than r²SCAN's.", "The ground state's two gaps alone don't show whether spin–orbit coupling has inverted the bands."], "caution": "Some of these results are doubtful; see the notes after them.", "structure": {"cell": {"a": 3.89, "b": 13.644, "c": 10.248}, "sites": [["Ba", "4c", 0, 0.2577, 0.25], ["Ni", "4c", 0, 0.5308, 0.25], ["Pa", "4a", 0, 0, 0], ["S", "4c", 0, 0.9397, 0.25], ["S", "8f", 0, 0.3681, 0.5723]], "relaxed_in": "r²SCAN", "starting_structure": "a calculated one from the Alexandria database"}, "values": {"magnetic_order": "antiferromagnetic", "kind_of_order_is_decided_in_this_method": true, "net_moment_μB_per_formula_unit": 0.0, "site_moments_μB": {"Pa": [0.68, -0.68]}, "with_spin_orbit": {"sizes_of_spin_moments_μB": {"Pa": 0.63}}, "without_it_on_the_same_k_points": {"sizes_of_spin_moments_μB": {"Pa": 0.68}}, "list_of_orders": [{"order": "the ground state's order (spins opposed in none of the Pa–Pa pairs at 3.89 Å, all at 5.12 Å and all at 7.09 Å)", "energy_meV_per_magnetic_atom": -7.5}, {"order": "spins opposed in none of the Pa–Pa pairs at 3.89 Å, all at 5.12 Å and none at 7.09 Å", "energy_meV_per_magnetic_atom": -4.5}, {"order": "spins opposed in none of the Pa–Pa pairs at 3.89 Å, half at 5.12 Å and all at 7.09 Å", "energy_meV_per_magnetic_atom": -3.7}, {"order": "spins opposed in none of the Pa–Pa pairs at 3.89 Å, half at 5.12 Å and none at 7.09 Å", "energy_meV_per_magnetic_atom": -2.2}, {"order": "parallel spins", "energy_meV_per_magnetic_atom": 0}]}, "ground_state": {"method": "r²SCAN", "program": "dft", "energy_above_hull_meV_per_atom": 25}, "notes_on_the_results": {"notes": ["By their coarse meshes of k-points, the list's energies can be several meV off.", "Spins are parallel out to 3.89 Å, and opposed in all of the Pa–Pa pairs at 5.12 Å and in all at 6.43 Å. The spins form alternating (011) layers, 4.1 Å apart. The pairs that S bridges at over 140° are Pa–S–Pa at 5.12 Å (144°), all opposed.", "This is the lowest state found from 11 collinear starts. The list's distances and energies, per Pa, are from rougher runs with fewer k-points, on the structure relaxed from parallel spins. With the full k-points, and relaxed only where that promised a gain, this state lies 8.6 meV per Pa below parallel spins. Relaxing this order promised next to no gain, so its structure is the one to which the parallel start relaxed. The list leaves out further states, from +0.2 up."]}}